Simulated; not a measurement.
{"formula": "YMg", "space_group": "P4/nmm", "property": "plasma frequency and Fermi velocity", "method": {"name": "r²SCAN", "program": "The DFT code and BoltzTraP2 26.3.1", "known_error": "In our tests on 28 metals, its plasma frequencies missed the measured ones by 13% in the median and were mostly too high, most of all in the magnets Fe and FeSn, at 1.7 and 2.6 times the measured."}, "notes": ["BoltzTraP2 interpolated the bands from 1421 irreducible k-points. The sums over the Fermi surface are at 300 K, without spin–orbit coupling, averaged over magnetic domains. The plasma frequency is Drude's, unscreened. All electrons are taken to have one mean free path λ, which isn't calculated. Correlations that make electrons heavier are left out.", "These are the figures of the magnetic order that is given, and can change much with that order.", "The remaining notes are on the crystal's structure and ground state.", "r²SCAN can give a metal moments that are too large, or that the real one lacks, and can choose the wrong order."], "caution": "The crystal's structure or ground state is in some doubt; see the notes after the results.", "values": {"plasma_frequency_eV": 2.74, "rms_fermi_velocity_1e5_m_per_s": 3.05, "resistivity_times_mean_free_path_1e-16_ohm_m2": 23.0, "lowest_plasma_frequency_eV": 2.33, "highest_plasma_frequency_eV": 2.92, "resistivity_times_mean_free_path_along_best_axis_1e-16_ohm_m2": 21.0, "resistivity_times_mean_free_path_along_worst_axis_1e-16_ohm_m2": 28.1}, "structure": {"origin_choice": 2, "cell": {"a": 3.5, "c": 9.195}, "sites": [["Y", "2c", 0.25, 0.25, 0.1428], ["Mg", "2c", 0.25, 0.25, 0.6025]], "relaxed_in": "r²SCAN", "starting_structure": "a calculated one from the Alexandria database"}, "ground_state": {"method": "r²SCAN", "program": "dft", "energy_above_hull_meV_per_atom": 68, "magnetic_order": "antiferromagnetic", "kind_of_order_is_decided_in_this_method": false}, "notes_on_the_results": {"notes": ["The plasma frequency is 2.92 eV in the ab plane and 2.33 along c, with a root mean square of 2.74. On their own k-mesh, these sums have 0.87 states per eV and atom at the Fermi level.", "The resistivity times λ is 21.0 × 10⁻¹⁶ Ω m² in the ab plane and 28.1 along c, with a harmonic mean of 23.0.", "The remaining notes are on the crystal's structure and ground state.", "The crystal lies 68 meV per atom above another structure of this formula, a measured one (COD 1539461) in space group Pm-3m.", "The magnetic order is undecided, since the lowest states are too close to rank with confidence.", "In its magnetic order, a distortion strains the crystal by up to 0.3%, which is averaged out in the structure that is given."]}, "run_times": {"this_property": ["r²SCAN single point with band energies, 10 runs (16 atoms, 512 k-points, spin-polarised): from 64 s (bands at 40 k-points) to 3.4 min (bands at 710 k-points) on 16 vCPUs (Intel Xeon), summing to 22 min.", "BoltzTraP2, band interpolation and Boltzmann transport, 5 runs (16 atoms): from 2 s (22 bands, 40 irreducible k-points) to 13 s (24 bands, 1,421 irreducible k-points) on 4 vCPUs (AMD EPYC), summing to 25 s.", "Together these used 5.8 vCPU-hours."]}}